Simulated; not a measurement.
{"formula": "Mg2Mn3AlS8", "space_group": "C2/m", "property": "band gap", "method": {"name": "HSE06, without phonons or spin–orbit coupling", "program": "dft", "known_error": "In our tests HSE06 left no gap in two magnets that are measured to have one of about 1 eV or more."}, "notes": ["The calculation keeps the crystal's symmetry, so it could miss a gap that needs orbitals or charges to order, or atoms to pair.", "The remaining notes are on the crystal's structure and ground state.", "Without a U, r²SCAN can turn an insulating sulfide or selenide with moments into a metal, as r²SCAN did GaV₄S₈ in our tests, though most such metals had no gap in HSE06 either.", "r²SCAN can give a metal moments that are too large, or that the real one lacks, and can choose the wrong order."], "caution": "The crystal's structure or ground state is in some doubt; see the notes after the results.", "values": {"band_gap_eV": 0.0}, "structure": {"cell": {"a": 12.25, "b": 7.412, "c": 7.412, "beta": 126.94}, "sites": [["Mg", "4i", 0.3761, 0, 0.1254], ["Mn", "2a", 0, 0, 0], ["Mn", "4f", 0.25, 0.25, 0.5], ["Al", "2c", 0, 0, 0.5], ["S", "4i", 0.2393, 0, 0.2616], ["S", "4i", 0.2436, 0, 0.7175], ["S", "8j", 0.0085, 0.2229, 0.2663]], "relaxed_in": "r²SCAN", "starting_structure": "a calculated one from the Materials Project"}, "ground_state": {"method": "r²SCAN", "program": "dft", "energy_above_hull_meV_per_atom": 53, "band_gap_eV": 0.0, "magnetic_order": "ferrimagnetic", "kind_of_order_is_decided_in_this_method": false}, "notes_on_the_results": {"notes": ["Neither spin has a gap at the Fermi level in HSE06.", "The remaining notes are on the crystal's structure and ground state.", "The crystal's relaxation began in space group R-3m with 14 atoms in the primitive cell, and didn't keep that symmetry.", "The magnetic order is undecided, since the lowest states are too close to rank with confidence.", "Against the structure on which the magnetic orders were first compared, the lowest one's relaxation strains the crystal by up to 4.7% and shifts atoms by up to 0.09 Å."]}, "run_times": {"this_property": ["HSE06 single point with band energies, 2 runs (14 atoms, 60 k-points, bands at 12 k-points, spin-polarised): 69 to 83 s each on 16 vCPUs (AMD EPYC).", "PBEsol+U single point, 2 runs (14 atoms, 2×2×2 k-mesh, spin-polarised): 8 to 10 s each on 4 vCPUs (AMD EPYC).", "PBEsol+U search for the lowest filling of the orbitals (14 atoms, 2×2×2 k-mesh, spin-polarised, light settings): 13 s on 4 vCPUs (AMD EPYC).", "Together these used 43 vCPU-minutes."]}}